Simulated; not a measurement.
{"formula": "Nb2Rh9Zn", "space_group": "P4/mmm", "property": "electric field gradients and quadrupole couplings", "method": {"name": "r²SCAN", "program": "dft", "known_error": "In our tests on 74 crystals, 83 quadrupole couplings of various elements lay typically 10% from the measured ones, and within 25% four times in five, though small ones can be far off."}, "notes": ["The gradients are for atoms at rest. Vzz is the tensor's principal value of largest size. A coupling is the size of eQVzz/h, for the isotope's tabulated quadrupole moment Q (Stone, IAEA, INDC(NDS)-0833, 2021). A site's number counts its element's sites in the structure's order."], "caution": "Some of these results are doubtful; see the notes after them.", "values": {"sites": {"Nb": {"Vzz_1e21_V_per_m2": -0.42, "asymmetry": 0.0, "Vzz_axis": "along c", "isotope": "93Nb", "quadrupole_coupling_size_MHz": 3.25, "highest_NQR_line_MHz": 0.542}, "Rh1": {"Vzz_1e21_V_per_m2": -2.97, "asymmetry": 0.0}, "Rh2": {"Vzz_1e21_V_per_m2": -3.16, "asymmetry": 0.34}, "Rh3": {"Vzz_1e21_V_per_m2": -4.05, "asymmetry": 0.0}, "Rh4": {"Vzz_1e21_V_per_m2": -2.76, "asymmetry": 0.99}, "Zn": {"Vzz_1e21_V_per_m2": 1.23, "asymmetry": 0.0, "isotope": "67Zn", "quadrupole_coupling_size_MHz": 3.62, "highest_NQR_line_MHz": 1.09}}}, "structure": {"cell": {"a": 3.854, "c": 11.491}, "sites": [["Nb", "2g", 0, 0, 0.3276], ["Rh", "1c", 0.5, 0.5, 0], ["Rh", "2e", 0, 0.5, 0.5], ["Rh", "2h", 0.5, 0.5, 0.3336], ["Rh", "4i", 0, 0.5, 0.1661], ["Zn", "1a", 0, 0, 0]], "relaxed_in": "r²SCAN", "starting_structure": "a calculated one from the Alexandria database"}, "ground_state": {"method": "r²SCAN", "program": "dft", "energy_above_hull_meV_per_atom": 19, "magnetic_order": "none"}, "notes_on_the_results": {"notes": ["At Nb, a coarser mesh of k-points changes the gradient by 5%.", "By Löwdin's projections, Nb's d orbitals hold 4.11 electrons, and dxy + dx²−y² − (dxz + dyz)/2 − dz² is 0.00, with z along the axis of Vzz. These counts move charge from anions to cations, so they compare only between sites with like neighbours, and to about 0.03 electron. A positive imbalance makes Vzz more positive, but uneven p orbitals, which aren't counted, often outweigh it.", "At Rh1, Rh2, Rh3, Rh4 and Zn, a coarser mesh of k-points may change the gradient by up to a quarter, or by 0.04 × 10²¹ V/m² where it is small.", "Where the asymmetry is near 1, Vzz's sign and axis say little."]}, "run_times": {"this_property": ["r²SCAN single point with electric field gradients (12 atoms, 1,152 k-points): 9 s on 16 vCPUs (AMD EPYC).", "r²SCAN single point with electric field gradients (12 atoms, 486 k-points): 46 s on 4 vCPUs (Intel Xeon).", "r²SCAN single point (12 atoms, 486 k-points): 65 s on 4 vCPUs (Intel Xeon).", "Together these used 9.8 vCPU-minutes."]}}